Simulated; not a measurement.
{"formula": "Rb2Ni2US4", "space_group": "C2/m", "property": "magnetic ground state among collinear orders", "method": {"name": "r²SCAN", "program": "dft", "known_error": "On compounds of Ce, Yb and the actinides in our tests, it told rightly whether a magnet has a net moment or is an antiferromagnet in 29 of 41, and gave moments to 30 of 43 that have no magnetic order. Its competing phases and elements may have used any of our builds. Put on one zero, their energies agreed within 0.13 meV per atom in nine of ten, but about one magnetic run in fifty ended in another state."}, "notes": ["The moments are spins alone, and a site's is that within a sphere whose radius is about 0.4 of its atom's shortest bond.", "A label such as S1 counts that element's sites, in the structure's order.", "The values with spin–orbit coupling rest on a further run, with no atom moved and the spins started along c. All the others leave it out. A small change in an actinide's spin doesn't show that the coupling matters little.", "The polarisation is averaged over about 0.1 eV, and is negative since it favours the spin of the negative moments.", "A partly filled 5f shell has several states in r²SCAN, and a calculation can end in one that is up to 0.1 eV per atom above the lowest, with another gap and another ranking of the magnetic orders. In our tests, r²SCAN's volumes for metals with moments on uranium ran from 4% too small to 7% too large.", "The moments on uranium are the spins alone, without the orbital moment, which opposes the spin and is usually as large or larger. The real moments on uranium, and their order, may be quite different, and in many such metals they vanish.", "r²SCAN can give a metal moments that are too large, or that the real one lacks, and can choose the wrong order."], "caution": "Some of these results are doubtful; see the notes after them.", "values": {"magnetic_order": "ferrimagnetic", "kind_of_order_is_decided_in_this_method": false, "net_moment_μB_per_formula_unit": 0.0, "site_moments_μB": {"Ni": 0.86, "U": -1.9, "S1": 0.13, "S2": 0.07}, "spin_polarisation_at_fermi_level_percent": -100, "whole_band_gap_of_the_insulating_spin_eV": 1.52, "with_spin_orbit": {"sizes_of_spin_moments_μB": {"Ni": 0.82, "U": 1.72}, "net_spin_moment_μB_per_formula_unit": 0.1}, "without_it_on_the_same_k_points": {"sizes_of_spin_moments_μB": {"Ni": 0.85, "U": 1.9}, "net_spin_moment_μB_per_formula_unit": 0.0}, "list_of_orders": [{"order": "spins opposed in none of the Ni–Ni pairs at 2.68 Å, all of the Ni–U pairs at 3.31 Å, all at 4.48 Å and none at 7.55 Å", "energy_meV_per_magnetic_atom": -0.1}, {"order": "the ground state's order (spins opposed in none of the Ni–Ni pairs at 2.68 Å, all of the Ni–U pairs at 3.31 Å, all at 4.48 Å and all at 7.55 Å)", "energy_meV_per_magnetic_atom": 0}, {"order": "spins opposed in all of the Ni–Ni pairs at 2.68 Å, all of the Ni–U pairs at 3.31 Å, none at 4.48 Å and all at 7.55 Å (0.5 μB on Ni)", "energy_meV_per_magnetic_atom": 49}]}, "structure": {"cell": {"a": 14.291, "b": 3.917, "c": 7.804, "beta": 109.33}, "sites": [["Rb", "4i", 0.1368, 0, 0.5587], ["Ni", "4i", 0.3155, 0, 0.0106], ["U", "2a", 0, 0, 0], ["S", "4i", 0.1985, 0, 0.1528], ["S", "4i", 0.4735, 0, 0.2217]], "relaxed_in": "r²SCAN", "starting_structure": "a calculated one from the Alexandria database"}, "ground_state": {"method": "r²SCAN", "program": "dft", "energy_above_hull_meV_per_atom": 31}, "notes_on_the_results": {"notes": ["Another order lies about as low in the rougher runs, and the net moment is small, so the kind of order isn't decided.", "By their coarse meshes of k-points, the list's energies can be several meV off.", "Spins are parallel out to 2.68 Å, and opposed in all of the Ni–U pairs at 3.31 Å and in none of the Ni–Ni pairs at 3.92 Å.", "This is the lowest state found from 13 collinear starts. The list's distances and energies, per Ni or U atom, are from rougher runs with fewer k-points, on the structure relaxed from parallel spins. With the two compared states relaxed and with the full k-points, none of them lies lower. Some spins of a parallel start turned over by themselves, so there is no relaxed parallel state to compare with. The list leaves out further states, from +51 up.", "It is a half-metal, with its gap in the spin of the positive moments. DFT can miss strong correlation in the 5f bands of uranium, so the real states at the Fermi level may be quite different."]}}